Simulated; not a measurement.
{"formula": "K3NaTh2Se6", "space_group": "C2/m", "property": "electric field gradients and quadrupole couplings", "method": {"name": "r²SCAN+rVV10", "program": "dft", "known_error": "In our tests on 74 crystals, 83 quadrupole couplings of various elements lay typically 10% from the measured ones, and within 25% four times in five, though small ones can be far off."}, "notes": ["The gradients are for atoms at rest. Vzz is the tensor's principal value of largest size. A coupling is the size of eQVzz/h, for the isotope's tabulated quadrupole moment Q (Stone, IAEA, INDC(NDS)-0833, 2021). A site's number counts its element's sites in the structure's order.", "Spin–orbit coupling is left out, which can move the gradients at and beside Th. In our tests it moved some heavy elements' by next to nothing, and Bi's in Bi₂Se₃ by over half.", "We haven't compared a gradient at Th with measurement, so the known error doesn't cover it.", "The remaining notes are on the crystal's structure and ground state.", "The gap in r²SCAN+rVV10 is typically 20 to 30% too narrow, by our tests."], "values": {"sites": {"K1": {"Vzz_1e21_V_per_m2": 2.23, "asymmetry": 0.6, "isotope": "39K", "quadrupole_coupling_size_MHz": 3.25, "highest_NQR_line_MHz": 1.72}, "K2": {"Vzz_1e21_V_per_m2": -1.47, "asymmetry": 0.56, "isotope": "39K", "quadrupole_coupling_size_MHz": 2.14, "highest_NQR_line_MHz": 1.12}, "Na": {"Vzz_1e21_V_per_m2": 0.57, "asymmetry": 0.05, "Vzz_axis": "along a", "isotope": "23Na", "quadrupole_coupling_size_MHz": 1.44, "highest_NQR_line_MHz": 0.721}, "Th": {"Vzz_1e21_V_per_m2": 12.0, "asymmetry": 0.33, "isotope": "229Th", "quadrupole_coupling_size_MHz": 902, "highest_NQR_line_MHz": 265}, "Se1": {"Vzz_1e21_V_per_m2": -1.01, "asymmetry": 0.04}, "Se2": {"Vzz_1e21_V_per_m2": -1.23, "asymmetry": 0.32}, "Se3": {"Vzz_1e21_V_per_m2": -4.81, "asymmetry": 0.53}}}, "structure": {"cell": {"a": 19.61, "b": 4.345, "c": 9.033, "beta": 106.92}, "sites": [["K", "2a", 0, 0, 0], ["K", "4i", 0.3425, 0, 0.6718], ["Na", "2c", 0, 0, 0.5], ["Th", "4i", 0.3399, 0, 0.1806], ["Se", "4i", 0.169, 0, 0.6121], ["Se", "4i", 0.1772, 0, 0.0558], ["Se", "4i", 0.4861, 0, 0.2563]], "relaxed_in": "r²SCAN+rVV10", "starting_structure": "a calculated one from the Alexandria database"}, "ground_state": {"method": "r²SCAN+rVV10", "program": "dft", "energy_above_hull_meV_per_atom": 35, "magnetic_order": "none"}, "run_times": {"this_property": ["r²SCAN+rVV10 single point with electric field gradients (12 atoms, 108 k-points): 18 s on 16 vCPUs (Intel Xeon)."]}}